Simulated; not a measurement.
{"series": "Responses to fields and strains: Fluorite oxides with 2 Sc on cation sites and 1 anion vacancy, in a cell of 32 formula units, as a (111) film at -3% strain", "what_changes": "the host", "about": "These values are gathered from the members' own records, and the series may have further members that aren't given here. A pair of members is compared in the methods that have both. The methods disagree on it if two put it in opposite orders, each by more than any stated margin, and it's otherwise too close to tell if one is within that margin. Signs are counted likewise. A percentage is null where the mean size is within the margin. Agreement between methods doesn't show that they're right.", "quantities": [{"quantity": "the polar phase's static permittivity normal to the film", "methods_and_checks": ["DFT, for one domain at 0 K, from structures that the learned potential PET-MAD proposed. Each functional has its own relaxations. Against measurements, the static permittivity of stress-free cells in r²SCAN+rVV10 had errors of −31 to +145% (8 values) in HfO2 and its alloys and −11 to +27% (6 values) in ZrO2 and its alloys."], "members": [{"member": "Hf0.5Zr0.5O2", "r²SCAN+rVV10": 22.8, "r²SCAN": 23.5, "PBEsol": 24.2, "LDA": 22.9}, {"member": "HfO2", "r²SCAN+rVV10": 21.1, "r²SCAN": 21.7, "PBEsol": 22.4, "LDA": 21.3}, {"member": "ZrO2", "r²SCAN+rVV10": 24.8, "r²SCAN": 25.5, "PBEsol": 26.1, "LDA": 24.7}], "agreement": {"margin": 0.2, "all methods": {"on_each_member's_sign": {"agree": 3, "disagree": 0}, "on_each_pair's_order": {"agree": 3, "disagree": 0}}, "r²SCAN against r²SCAN+rVV10": {"on_each_member's_sign": {"agree": 3, "disagree": 0}, "on_each_pair's_order": {"agree": 3, "disagree": 0}, "mean_difference": 0.667, "mean_absolute_difference_as_percent_of_the_mean_size": 2.9, "mean_absolute_difference_in_changes_between_members_as_percent_of_their_mean_size": 2.7}, "PBEsol against r²SCAN+rVV10": {"on_each_member's_sign": {"agree": 3, "disagree": 0}, "on_each_pair's_order": {"agree": 3, "disagree": 0}, "mean_difference": 1.33, "mean_absolute_difference_as_percent_of_the_mean_size": 5.8, "mean_absolute_difference_in_changes_between_members_as_percent_of_their_mean_size": 2.7}, "LDA against r²SCAN+rVV10": {"on_each_member's_sign": {"agree": 3, "disagree": 0}, "on_each_pair's_order": {"agree": 3, "disagree": 0}, "mean_difference": 0.0667, "mean_absolute_difference_as_percent_of_the_mean_size": 0.6, "mean_absolute_difference_in_changes_between_members_as_percent_of_their_mean_size": 8.1}}}, {"quantity": "the polar phase's e33, in C/m²", "methods_and_checks": ["DFT, for one domain at 0 K, from structures that the learned potential PET-MAD proposed. Each functional has its own relaxations. Signs are for an axis along the polarisation, as counted from the fluorite structure. This quantity wasn't checked against measurements in HfO2 or ZrO2."], "members": [{"member": "Hf0.5Zr0.5O2", "r²SCAN+rVV10": -2.09, "r²SCAN": -1.78, "PBEsol": -1.99, "LDA": -2.39}, {"member": "HfO2", "r²SCAN+rVV10": -1.83, "r²SCAN": -1.58, "PBEsol": -1.75, "LDA": -2.02}, {"member": "ZrO2", "r²SCAN+rVV10": -2.47, "r²SCAN": -2.1, "PBEsol": -2.33, "LDA": -2.89}], "agreement": {"margin": 0.015, "all methods": {"on_each_member's_sign": {"agree": 3, "disagree": 0}, "on_each_pair's_order": {"agree": 3, "disagree": 0}}, "r²SCAN against r²SCAN+rVV10": {"on_each_member's_sign": {"agree": 3, "disagree": 0}, "on_each_pair's_order": {"agree": 3, "disagree": 0}, "mean_difference": 0.31, "mean_absolute_difference_as_percent_of_the_mean_size": 14.6, "mean_absolute_difference_in_changes_between_members_as_percent_of_their_mean_size": 18.8}, "PBEsol against r²SCAN+rVV10": {"on_each_member's_sign": {"agree": 3, "disagree": 0}, "on_each_pair's_order": {"agree": 3, "disagree": 0}, "mean_difference": 0.107, "mean_absolute_difference_as_percent_of_the_mean_size": 5.0, "mean_absolute_difference_in_changes_between_members_as_percent_of_their_mean_size": 9.4}, "LDA against r²SCAN+rVV10": {"on_each_member's_sign": {"agree": 3, "disagree": 0}, "on_each_pair's_order": {"agree": 3, "disagree": 0}, "mean_difference": -0.303, "mean_absolute_difference_as_percent_of_the_mean_size": 14.2, "mean_absolute_difference_in_changes_between_members_as_percent_of_their_mean_size": 35.9}}}, {"quantity": "the polar phase's d33 with its plane clamped, in pm/V", "methods_and_checks": ["DFT, for one domain at 0 K, from structures that the learned potential PET-MAD proposed. Each functional has its own relaxations. Signs are for an axis along the polarisation, as counted from the fluorite structure. This quantity wasn't checked against measurements in HfO2 or ZrO2."], "members": [{"member": "Hf0.5Zr0.5O2", "r²SCAN+rVV10": -3.63, "r²SCAN": -3.81, "PBEsol": -3.6, "LDA": -3.36}, {"member": "HfO2", "r²SCAN+rVV10": -2.91, "r²SCAN": -3.09, "PBEsol": -2.94, "LDA": -2.62}, {"member": "ZrO2", "r²SCAN+rVV10": -4.32, "r²SCAN": -4.5, "PBEsol": -4.24, "LDA": -4.15}], "agreement": {"margin": 0.05, "all methods": {"on_each_member's_sign": {"agree": 3, "disagree": 0}, "on_each_pair's_order": {"agree": 3, "disagree": 0}}, "r²SCAN against r²SCAN+rVV10": {"on_each_member's_sign": {"agree": 3, "disagree": 0}, "on_each_pair's_order": {"agree": 3, "disagree": 0}, "mean_difference": -0.18, "mean_absolute_difference_as_percent_of_the_mean_size": 5.0, "mean_absolute_difference_in_changes_between_members_as_percent_of_their_mean_size": 0.0}, "PBEsol against r²SCAN+rVV10": {"on_each_member's_sign": {"agree": 3, "disagree": 0}, "on_each_pair's_order": {"agree": 3, "disagree": 0}, "mean_difference": 0.0267, "mean_absolute_difference_as_percent_of_the_mean_size": 1.3, "mean_absolute_difference_in_changes_between_members_as_percent_of_their_mean_size": 7.8}, "LDA against r²SCAN+rVV10": {"on_each_member's_sign": {"agree": 3, "disagree": 0}, "on_each_pair's_order": {"agree": 3, "disagree": 0}, "mean_difference": 0.243, "mean_absolute_difference_as_percent_of_the_mean_size": 6.7, "mean_absolute_difference_in_changes_between_members_as_percent_of_their_mean_size": 8.5}}}, {"quantity": "the tetragonal phase's static permittivity normal to the film, with its fourfold axis at about 55° to the film's normal", "methods_and_checks": ["DFT, for one domain at 0 K, from structures that the learned potential PET-MAD proposed. Each functional has its own relaxations. Against measurements, the static permittivity of stress-free cells in r²SCAN+rVV10 had errors of −31 to +145% (8 values) in HfO2 and its alloys and −11 to +27% (6 values) in ZrO2 and its alloys."], "members": [{"member": "Hf0.5Zr0.5O2", "note": "In every method the tetragonal cell has distorted with the cell's own period, and only 4 to 8% of the Hf and Zr that could have eight bonds keep them. That can halve its permittivity.", "r²SCAN+rVV10": 18.1, "r²SCAN": 17.5, "PBEsol": 18.1, "LDA": 19.6}, {"member": "HfO2", "note": "In every method the tetragonal cell has distorted with the cell's own period, and only 0% of the Hf and Zr that could have eight bonds keep them. That can halve its permittivity.", "r²SCAN+rVV10": 18.0, "r²SCAN": 17.4, "PBEsol": 18.1, "LDA": 18.7}, {"member": "ZrO2", "note": "In r²SCAN+rVV10, r²SCAN and PBEsol the tetragonal cell has distorted with the cell's own period, and only 8 to 38% of the Hf and Zr that could have eight bonds keep them. That can halve its permittivity. The other methods are in a less distorted form.", "r²SCAN+rVV10": 30.3, "r²SCAN": 27.5, "PBEsol": 30.0, "LDA": 44.6}], "agreement": {"margin": 0.3, "all methods": {"on_each_member's_sign": {"agree": 3, "disagree": 0}, "on_each_pair's_order": {"agree": 2, "disagree": 0, "too_close_to_tell": 1}}, "r²SCAN against r²SCAN+rVV10": {"on_each_member's_sign": {"agree": 3, "disagree": 0}, "on_each_pair's_order": {"agree": 2, "disagree": 0, "too_close_to_tell": 1}, "mean_difference": -1.33, "mean_absolute_difference_as_percent_of_the_mean_size": 6.0, "mean_absolute_difference_in_changes_between_members_as_percent_of_their_mean_size": 17.9}, "PBEsol against r²SCAN+rVV10": {"on_each_member's_sign": {"agree": 3, "disagree": 0}, "on_each_pair's_order": {"agree": 2, "disagree": 0, "too_close_to_tell": 1}, "mean_difference": -0.0667, "mean_absolute_difference_as_percent_of_the_mean_size": 0.6, "mean_absolute_difference_in_changes_between_members_as_percent_of_their_mean_size": 3.3}, "LDA against r²SCAN+rVV10": {"on_each_member's_sign": {"agree": 3, "disagree": 0}, "on_each_pair's_order": {"agree": 2, "disagree": 0, "too_close_to_tell": 1}, "mean_difference": 5.5, "mean_absolute_difference_as_percent_of_the_mean_size": 24.8, "mean_absolute_difference_in_changes_between_members_as_percent_of_their_mean_size": 110.6}}}]}